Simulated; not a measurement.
{"material": "amorphous B₀.₆Ga₀.₄O₁.₅ on InAs", "family": "amorphous insulators on silicon, germanium and other cubic channels", "design": {"channel": "InAs", "host": "B", "guest": "Ga", "share": 0.4, "nitrogen": 0}, "what": "one cell of amorphous B₀.₆Ga₀.₄O₁.₅", "formula": "Ga20B30O75", "method": "Quenched from the melt with the learned potential PET-MAD, which also gave the vibrations, and relaxed with its cell in r²SCAN (our DFT code). The gap with vibrations is from one snapshot, so its difference from the gap at rest is noisy. A gap is at Γ. It passes over one filled level for every 20 anions, and up to as many empty ones that are spread over fewer than ten atoms. The optical permittivity is from r²SCAN in VASP.", "check_against_measurements": {"summary": "This method failed its check, against internal photoemission from one group on 12 channels and photoemission from seven groups on silicon. Between channels, a change in the insulator's conduction edge over the channel's valence edge was 0.68 eV off (root mean square), where 0.5 was allowed and predicting no change gives 0.70. A change of insulator was 0.69 eV off for electrons, against 0.64, and 0.87 for holes, against 0.92. Without silica, both were about twice as far off as predicting no change. Against internal photoemission, the conduction edges of insulators other than silica lay 0.5 eV too low on silicon, on average, and 0.5 eV too high on germanium. Barriers for holes were 0.7 eV too high on average, and Al₂O₃'s and HfO₂'s on silicon 0.9 to 2.3 eV too high. Nine of the alloy channels weren't compared, SiGe among them. The channel's gap, which the barrier for electrons subtracts, is unchecked, as are the density, the permittivity and the bonds.", "properties": {}}, "caveats": ["By our own rule, a cell is partly crystallised if its cations' strongest Bragg peak is over half a perfect crystal's. Glassy ones have 0.15 to 0.4 of it, and some lie between.", "The hybrid's gaps of these glasses can miss those of real films by about 2 eV either way. Silica's is 9.9 eV against a measured 8.9 (Afanas'ev and Stesmans, 2000)."], "quench_ps": 14.1, "partly_crystallised": false, "density_g_cm3": 2.907, "optical_permittivity_zz": 2.37, "gap_ev": {"r2scan": 4.093, "hse06": 5.291, "dielectric_dependent_pbe0": 7.832, "dielectric_dependent_pbe0_with_vibrations": 7.223}, "cations": {"B": {"anions_around": 3.033, "median_bond_angstrom": 1.37}, "Ga": {"anions_around": 4.35, "median_bond_angstrom": 1.872}}, "largest_force_left_ev_angstrom": 0.039, "structure_from_learned_potential": {"lattice_angstrom": [[11.976, 0.0, 0.0], [0.0, 11.976, 0.0], [0.0, 0.0, 11.976]], "sites_fractional": [["O", 0.0745, 0.4377, 0.1367], ["O", 0.1156, 0.205, 0.5223], ["O", 0.4011, 0.6949, 0.8945], ["O", 0.2904, 0.8972, 0.0786], ["B", 0.0579, 0.4041, 0.64], ["O", 0.2559, 0.1597, 0.9376], ["B", 0.8128, 0.0551, 0.3553], ["O", 0.6223, 0.6723, 0.9618], ["B", 0.2791, 0.2013, 0.0389], ["O", 0.0892, 0.3266, 0.7153], ["O", 0.4622, 0.2975, 0.4526], ["O", 0.5716, 0.6448, 0.559], ["B", 0.9002, 0.5329, 0.6164], ["O", 0.738, 0.7983, 0.7455], ["B", 0.7856, 0.3722, 0.2337], ["O", 0.6452, 0.8994, 0.9617], ["B", 0.4399, 0.1097, 0.5849], ["B", 0.3003, 0.7, 0.8459], ["B", 0.5568, 0.9723, 0.949], ["B", 0.1487, 0.1383, 0.8993], ["Ga", 0.981, 0.9504, 0.4907], ["Ga", 0.0117, 0.3571, 0.2448], ["Ga", 0.0649, 0.1827, 0.6857], ["B", 0.0449, 0.5368, 0.09], ["O", 0.1938, 0.2066, 0.1229], ["B", 0.0336, 0.7278, 0.5224], ["Ga", 0.189, 0.8317, 0.1725], ["O", 0.9787, 0.7317, 0.621], ["B", 0.3471, 0.7303, 0.6425], ["O", 0.7392, 0.0721, 0.6521], ["O", 0.1644, 0.1092, 0.3557], ["B", 0.8168, 0.5455, 0.4257], ["O", 0.4671, 0.8078, 0.1127], ["O", 0.3004, 0.9715, 0.3127], ["Ga", 0.7687, 0.9252, 0.0772], ["O", 0.4132, 0.8227, 0.6646], ["Ga", 0.6589, 0.0237, 0.5387], ["B", 0.4697, 0.9083, 0.6225], ["O", 0.1177, 0.9524, 0.2397], ["O", 0.0637, 0.1571, 0.9788], ["O", 0.6713, 0.4903, 0.0179], ["O", 0.9805, 0.4818, 0.6752], ["Ga", 0.5448, 0.8561, 0.2391], ["B", 0.385, 0.0467, 0.2938], ["O", 0.9474, 0.5896, 0.1147], ["O", 0.3705, 0.1579, 0.2904], ["O", 0.6666, 0.9361, 0.1908], ["O", 0.7644, 0.5842, 0.8641], ["O", 0.0966, 0.4045, 0.5312], ["O", 0.0874, 0.772, 0.061], ["O", 0.7735, 0.7877, 0.4903], ["B", 0.6063, 0.1621, 0.9854], ["Ga", 0.6263, 0.0878, 0.2396], ["O", 0.5112, 0.3684, 0.1448], ["O", 0.4149, 0.5781, 0.1197], ["O", 0.3345, 0.5498, 0.374], ["O", 0.4901, 0.0023, 0.2782], ["O", 0.5785, 0.0774, 0.9142], ["O", 0.5677, 0.897, 0.5605], ["Ga", 0.6224, 0.766, 0.4827], ["O", 0.923, 0.1409, 0.6601], ["Ga", 0.2377, 0.6689, 0.4063], ["B", 0.5354, 0.2136, 0.4282], ["Ga", 0.8628, 0.7613, 0.3554], ["O", 0.6895, 0.4311, 0.2524], ["Ga", 0.8508, 0.1666, 0.1293], ["O", 0.9178, 0.0437, 0.3909], ["O", 0.5342, 0.1251, 0.5153], ["B", 0.6475, 0.4774, 0.3484], ["O", 0.7872, 0.1165, 0.2615], ["O", 0.8121, 0.5867, 0.6699], ["O", 0.8313, 0.8012, 0.0018], ["O", 0.1203, 0.6628, 0.5002], ["O", 0.8308, 0.6159, 0.3385], ["O", 0.6314, 0.2627, 0.9422], ["O", 0.7154, 0.4913, 0.4395], ["Ga", 0.4749, 0.6711, 0.0242], ["O", 0.4809, 0.4844, 0.6077], ["B", 0.1906, 0.0063, 0.3015], ["B", 0.0832, 0.1912, 0.0841], ["B", 0.1316, 0.1062, 0.4666], ["Ga", 0.6404, 0.3509, 0.0629], ["O", 0.5373, 0.5073, 0.353], ["O", 0.3344, 0.366, 0.2147], ["O", 0.8761, 0.8222, 0.2176], ["B", 0.1388, 0.6899, 0.9906], ["Ga", 0.8411, 0.7933, 0.6383], ["O", 0.1297, 0.1036, 0.796], ["B", 0.4116, 0.3203, 0.139], ["O", 0.431, 0.0148, 0.6436], ["O", 0.4477, 0.947, 0.9723], ["B", 0.1447, 0.3188, 0.4718], ["O", 0.1167, 0.0091, 0.521], ["O", 0.555, 0.7582, 0.3497], ["O", 0.6105, 0.1505, 0.1009], ["B", 0.363, 0.2717, 0.5034], ["Ga", 0.2516, 0.2564, 0.2912], ["O", 0.6281, 0.5454, 0.729], ["B", 0.8519, 0.0566, 0.6483], ["O", 0.3572, 0.1868, 0.5814], ["O", 0.1194, 0.3204, 0.3476], ["Ga", 0.7203, 0.7806, 0.8919], ["O", 0.7811, 0.3102, 0.1345], ["O", 0.8993, 0.5323, 0.5029], ["Ga", 0.9337, 0.7387, 0.1025], ["O", 0.9938, 0.8051, 0.4362], ["B", 0.7362, 0.5711, 0.7532], ["O", 0.3815, 0.2406, 0.0629], ["O", 0.2224, 0.7272, 0.2715], ["O", 0.8401, 0.0511, 0.0389], ["B", 0.3976, 0.8852, 0.0539], ["O", 0.8745, 0.3721, 0.3017], ["O", 0.2036, 0.7229, 0.9046], ["B", 0.5643, 0.5548, 0.6355], ["B", 0.6838, 0.5732, 0.9498], ["O", 0.2707, 0.3188, 0.4584], ["O", 0.345, 0.6897, 0.5336], ["O", 0.1204, 0.5807, 0.0129], ["Ga", 0.4172, 0.5036, 0.2463], ["O", 0.8926, 0.9477, 0.6187], ["O", 0.7184, 0.0075, 0.4027], ["O", 0.6012, 0.2048, 0.3426], ["O", 0.9988, 0.2163, 0.1575], ["O", 0.2905, 0.6863, 0.7299], ["Ga", 0.4442, 0.5648, 0.4815]]}, "structure_after_r2scan": {"lattice_angstrom": [[12.185, 0.423, 0.099], [0.423, 12.451, 0.233], [0.099, 0.233, 11.007]], "sites_fractional": [["O", 0.0633, 0.4409, 0.1172], ["O", 0.1086, 0.1846, 0.5257], ["O", 0.422, 0.7142, 0.8797], ["O", 0.2862, 0.8916, 0.0433], ["B", 0.0291, 0.3715, 0.6616], ["O", 0.2696, 0.1579, 0.921], ["B", 0.8136, 0.0549, 0.3641], ["O", 0.6335, 0.6858, 0.9885], ["B", 0.2858, 0.2072, 0.0245], ["O", 0.0461, 0.2885, 0.7425], ["O", 0.4493, 0.2938, 0.476], ["O", 0.5656, 0.6545, 0.564], ["B", 0.89, 0.5186, 0.6195], ["O", 0.7297, 0.7751, 0.743], ["B", 0.7866, 0.3661, 0.2261], ["O", 0.5869, 0.9005, 0.9115], ["B", 0.4401, 0.1086, 0.6221], ["B", 0.3211, 0.7055, 0.8365], ["B", 0.5412, 0.9945, 0.95], ["B", 0.1701, 0.1186, 0.8918], ["Ga", 0.9917, 0.933, 0.4966], ["Ga", 0.0097, 0.3563, 0.2336], ["Ga", 0.0533, 0.1525, 0.6927], ["B", 0.0376, 0.5412, 0.0686], ["O", 0.2, 0.2128, 0.1159], ["B", 0.0395, 0.7085, 0.5311], ["Ga", 0.1854, 0.8336, 0.1463], ["O", 0.9791, 0.7029, 0.6351], ["B", 0.3501, 0.7425, 0.6167], ["O", 0.7451, 0.0339, 0.684], ["O", 0.1696, 0.1014, 0.3459], ["B", 0.823, 0.5536, 0.4119], ["O", 0.4647, 0.8263, 0.1158], ["O", 0.3144, 0.9848, 0.2728], ["Ga", 0.8062, 0.936, 0.1008], ["O", 0.3915, 0.8402, 0.6346], ["Ga", 0.6564, 0.0161, 0.5631], ["B", 0.4654, 0.913, 0.6308], ["O", 0.1288, 0.9544, 0.2261], ["O", 0.0844, 0.1326, 0.9781], ["O", 0.6462, 0.5001, 0.0325], ["O", 0.9557, 0.4552, 0.6934], ["Ga", 0.5576, 0.8777, 0.2308], ["B", 0.3933, 0.0573, 0.2875], ["O", 0.9406, 0.5989, 0.0913], ["O", 0.3729, 0.1634, 0.2999], ["O", 0.671, 0.9585, 0.1729], ["O", 0.7679, 0.5778, 0.8826], ["O", 0.0789, 0.3759, 0.5483], ["O", 0.0818, 0.7714, 0.0373], ["O", 0.7781, 0.7893, 0.4932], ["B", 0.6042, 0.1789, 0.9835], ["Ga", 0.6298, 0.0998, 0.2512], ["O", 0.4932, 0.3806, 0.1333], ["O", 0.4065, 0.6014, 0.1216], ["O", 0.3347, 0.5389, 0.3741], ["O", 0.5006, 0.0139, 0.2902], ["O", 0.5863, 0.0895, 0.9219], ["O", 0.5677, 0.8984, 0.5728], ["Ga", 0.6289, 0.7692, 0.4932], ["O", 0.919, 0.1072, 0.6715], ["Ga", 0.2373, 0.66, 0.3921], ["B", 0.5312, 0.2152, 0.4552], ["Ga", 0.8694, 0.763, 0.3563], ["O", 0.6837, 0.4118, 0.2525], ["Ga", 0.8606, 0.172, 0.124], ["O", 0.9168, 0.0263, 0.3944], ["O", 0.5358, 0.1277, 0.551], ["B", 0.6494, 0.4809, 0.3424], ["O", 0.7897, 0.1255, 0.2669], ["O", 0.8007, 0.5781, 0.6659], ["O", 0.8232, 0.8246, 0.9889], ["O", 0.1286, 0.6467, 0.5048], ["O", 0.8418, 0.6282, 0.3225], ["O", 0.622, 0.2745, 0.9258], ["O", 0.7205, 0.5125, 0.4245], ["Ga", 0.479, 0.6915, 0.0305], ["O", 0.4851, 0.5, 0.6213], ["B", 0.2021, 0.0091, 0.2793], ["B", 0.0943, 0.1857, 0.0803], ["B", 0.1304, 0.0912, 0.463], ["Ga", 0.6337, 0.3566, 0.0573], ["O", 0.5397, 0.5118, 0.348], ["O", 0.3209, 0.3712, 0.2075], ["O", 0.8888, 0.8321, 0.2076], ["B", 0.1426, 0.6869, 0.9754], ["Ga", 0.8477, 0.7797, 0.6485], ["O", 0.1533, 0.0766, 0.7854], ["B", 0.3994, 0.3304, 0.1258], ["O", 0.4367, 0.0118, 0.6798], ["O", 0.4408, 0.9969, 0.0131], ["B", 0.1333, 0.2986, 0.4805], ["O", 0.1177, 0.9954, 0.5206], ["O", 0.5862, 0.7723, 0.3394], ["O", 0.6111, 0.1814, 0.1098], ["B", 0.3523, 0.2628, 0.5264], ["Ga", 0.2528, 0.2602, 0.2906], ["O", 0.6244, 0.5565, 0.7509], ["B", 0.8565, 0.0239, 0.6694], ["O", 0.3528, 0.1817, 0.6155], ["O", 0.1134, 0.3104, 0.3463], ["Ga", 0.6988, 0.8009, 0.8978], ["O", 0.7873, 0.3109, 0.1179], ["O", 0.9021, 0.5249, 0.496], ["Ga", 0.9332, 0.7424, 0.0777], ["O", 0.9999, 0.7931, 0.4407], ["B", 0.7331, 0.5729, 0.766], ["O", 0.3801, 0.2542, 0.0443], ["O", 0.2016, 0.723, 0.2514], ["O", 0.861, 0.0556, 0.0376], ["B", 0.3925, 0.9054, 0.055], ["O", 0.8737, 0.3737, 0.2963], ["O", 0.2269, 0.7155, 0.9053], ["B", 0.5616, 0.5677, 0.65], ["B", 0.6835, 0.5816, 0.9697], ["O", 0.258, 0.3012, 0.4713], ["O", 0.351, 0.7038, 0.5006], ["O", 0.117, 0.5835, 0.9916], ["Ga", 0.4191, 0.4975, 0.2349], ["O", 0.9064, 0.9208, 0.639], ["O", 0.7176, 0.0151, 0.4124], ["O", 0.5985, 0.2089, 0.363], ["O", 0.005, 0.2194, 0.1498], ["O", 0.3074, 0.6893, 0.713], ["Ga", 0.4468, 0.571, 0.478]]}, "run_times": ["r²SCAN and HSE06 on the channel's crystal in our DFT code (8 atoms): 52 s on 16 vCPUs (AMD EPYC).", "melt, quench and vibrations of the glass with PET-MAD, 6 runs (125 atoms): 2,158 to 3,386 s each on 4 vCPUs (AMD EPYC).", "r²SCAN relaxation of the glass in our DFT code, 6 runs (125 atoms): 205 to 811 s each on 16 vCPUs (AMD EPYC, Intel Xeon).", "levels of the glass in our DFT code, once with HSE06 and twice with dielectric-dependent PBE0, 6 runs (125 atoms): 286 to 542 s each on 16 vCPUs (AMD EPYC).", "melt and quench of the insulator on the channel with PET-MAD, 10 runs (295 atoms): 752 to 2,390 s each on 16 vCPUs (AMD EPYC, Intel Xeon).", "r²SCAN relaxation of the stack in our DFT code, 10 runs (295 atoms): 322 to 538 s each on 16 vCPUs (AMD EPYC, Intel Xeon)."]}